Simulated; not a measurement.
{"formula": "Ba2MnIr3O12", "space_group": "R-3m", "property": "Mössbauer parameters", "of": {"nucleus": "193Ir"}, "method": {"name": "r²SCAN", "program": "dft", "known_error": "These runs use the DFT code's usual PAW data, as the ground state did."}, "notes": ["The hyperfine field rests on the calculated magnetic order, leaves out its orbital and dipolar parts, which can be as large, and isn't given as a value. It has hardly been tested at this nucleus, and may be several times off.", "Spin–orbit coupling is left out, which can move the gradients at and beside Ir. In our tests it moved some heavy elements' by next to nothing, and Bi's in Bi₂Se₃ by over half.", "The gradients are those of the magnetic state, whose order, uneven filling of the orbitals or slight distortion can give a site a gradient or an asymmetry that the structure's symmetry forbids.", "The gradient at Ir depends on how its open d shell is filled, which spin–orbit coupling, left out here, can change. In our tests on four salts of Fe with nearly degenerate d orbitals, the splittings were mostly 1.6 to 3 times too large.", "The line was fitted to shifts from −2.26 to +0.26 mm/s, so one outside that range may be further off.", "The remaining notes are on the crystal's structure and ground state.", "Without a U, r²SCAN can turn an insulating oxide or halide with moments into a metal.", "The magnetic orders were compared without spin–orbit coupling, which is strong on Ir, and can change which is lowest.", "r²SCAN can give a metal moments that are too large, or that the real one lacks, and can choose the wrong order."], "caution": "The crystal's structure or ground state is in some doubt; see the notes after the results.", "structure": {"cell": {"a": 7.043, "c": 16.964}, "sites": [["Ba", "6c", 0, 0, 0.3524], ["Mn", "3a", 0, 0, 0], ["Ir", "9d", 0.5, 0, 0.5], ["O", "18h", 0.1281, 0.8719, 0.9414], ["O", "18h", 0.1334, 0.8666, 0.2014]], "relaxed_in": "r²SCAN", "starting_structure": "a calculated one from the Alexandria database"}, "values": {"sites": {"Ir": {"isomer_shift_mm_per_s": 0.27, "quadrupole_splitting_mm_per_s": -3.75, "Vzz_1e21_V_per_m2": -23.9, "asymmetry": 0.31, "Vzz_axis": "at 36° to its shortest bond (to O)", "contact_hyperfine_field_T": null}}}, "ground_state": {"method": "r²SCAN", "program": "dft", "energy_above_hull_meV_per_atom": 53, "magnetic_order": "ferrimagnetic"}, "notes_on_the_results": {"notes": ["The parameters are for atoms at rest. Velocities are for the γ ray of 73 keV. The splitting has the sign of eQVzz, for the ground level's tabulated quadrupole moment Q of +751 mb (Stone, IAEA, INDC(NDS)-0833, 2021).", "At Ir the calculation gives a contact hyperfine field of −50.9 T, counted as positive along the crystal's net spin moment.", "By Löwdin's projections in the DFT code, Ir's d orbitals hold 6.71 electrons, and dxy + dx²−y² − (dxz + dyz)/2 − dz² is −0.30, with z along the axis of Vzz. These counts move charge from anions to cations, so they compare only between sites with like neighbours, and to about 0.03 electron. A positive imbalance makes Vzz more positive, but uneven p orbitals, which aren't counted, often outweigh it.", "The isomer shift is against Ir metal, from the density at the nucleus by a straight line that is fitted to the measured shifts of 7 sites. So few sites make the known error itself unsure, and five of them are complex ions, which we calculated in salts of our own choice.", "The remaining notes are on the crystal's structure and ground state.", "The Mn ions lie on a symmetry axis and, by a rough count from the net moment, may have their d level partly filled. Uniform strains that split it led to no clearly lower state, but no run started from a Jahn–Teller distortion that alternates from ion to ion. So r²SCAN could have missed a gap that needs such a distortion, or an order of the orbitals or charges."]}, "run_times": {"this_property": ["r²SCAN single point with electric field gradients (18 atoms, 9×9×9 k-mesh, spin-polarised): 64 s on 16 vCPUs (Intel Xeon).", "r²SCAN single point with electric field gradients on a coarser k-mesh as a check (18 atoms, 7×7×7 k-mesh, spin-polarised): 3.0 min on 4 vCPUs (Intel Xeon).", "r²SCAN single point (18 atoms, 8×8×8 k-mesh, spin-polarised): 62 s on 16 vCPUs (AMD EPYC).", "Together these used 45 vCPU-minutes."]}}